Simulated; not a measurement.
{"formula": "SbP5O15", "space_group": "P2_1/m", "property": "electric field gradients and quadrupole couplings", "method": {"name": "r²SCAN+rVV10", "program": "dft", "known_error": "In our tests on 74 crystals, 83 quadrupole couplings of various elements lay typically 10% from the measured ones, and within 25% four times in five, though small ones can be far off."}, "notes": ["The gradients are for atoms at rest. Vzz is the tensor's principal value of largest size. A coupling is the size of eQVzz/h, for the isotope's tabulated quadrupole moment Q (Stone, IAEA, INDC(NDS)-0833, 2021). A site's number counts its element's sites in the structure's order.", "Spin–orbit coupling is left out, which can move the gradients at and beside Sb. In our tests it moved some heavy elements' by next to nothing, and Bi's in Bi₂Se₃ by over half.", "The remaining notes are on the crystal's structure and ground state.", "The gap in r²SCAN+rVV10 is typically 20 to 30% too narrow, by our tests."], "caution": "Some of these results are doubtful; see the notes after them.", "structure": {"cell": {"a": 5.253, "b": 13.673, "c": 7.707, "beta": 102.21}, "sites": [["Sb", "2a", 0, 0, 0], ["P", "2e", -0.1876, 0.25, 0.5719], ["P", "4f", 0.1755, 0.582, 0.6611], ["P", "4f", 0.4906, 0.6416, 1.0107], ["O", "2e", -0.0494, 0.25, 0.7579], ["O", "2e", 0.4975, 0.25, 0.9217], ["O", "2e", 0.5297, 0.25, 0.5059], ["O", "4f", -0.0407, 0.5634, 0.7729], ["O", "4f", -0.0543, 0.1614, 0.4703], ["O", "4f", 0.2368, 0.101, -0.0608], ["O", "4f", 0.2974, 0.4962, 0.6049], ["O", "4f", 0.3038, 0.5848, 0.0991], ["O", "4f", 0.3925, 0.6461, 0.8085]], "relaxed_in": "r²SCAN+rVV10", "starting_structure": "a calculated one from the Materials Project"}, "values": {"sites": {"Sb": {"Vzz_1e21_V_per_m2": -17.3, "asymmetry": 0.31, "Vzz_axis": "at 14° to its shortest bond (to O)", "isotope": "121Sb", "quadrupole_coupling_size_MHz": 227, "highest_NQR_line_MHz": 66.8}, "P1": {"Vzz_1e21_V_per_m2": -12.7, "asymmetry": 0.28}, "P2": {"Vzz_1e21_V_per_m2": -8.63, "asymmetry": 0.94}, "P3": {"Vzz_1e21_V_per_m2": 2.96, "asymmetry": 0.94}, "O1": {"Vzz_1e21_V_per_m2": 7.63, "asymmetry": 0.19, "isotope": "17O", "quadrupole_coupling_size_MHz": 4.73, "highest_NQR_line_MHz": 1.41}, "O2": {"Vzz_1e21_V_per_m2": 15.7, "asymmetry": 0.25, "isotope": "17O", "quadrupole_coupling_size_MHz": 9.72, "highest_NQR_line_MHz": 2.88}, "O3": {"Vzz_1e21_V_per_m2": 7.08, "asymmetry": 0.3, "isotope": "17O", "quadrupole_coupling_size_MHz": 4.38, "highest_NQR_line_MHz": 1.29}, "O4": {"Vzz_1e21_V_per_m2": 13.3, "asymmetry": 0.64, "isotope": "17O", "quadrupole_coupling_size_MHz": 8.21, "highest_NQR_line_MHz": 2.31}, "O5": {"Vzz_1e21_V_per_m2": 13.5, "asymmetry": 0.36, "isotope": "17O", "quadrupole_coupling_size_MHz": 8.33, "highest_NQR_line_MHz": 2.44}, "O6": {"Vzz_1e21_V_per_m2": 13.6, "asymmetry": 0.21, "isotope": "17O", "quadrupole_coupling_size_MHz": 8.4, "highest_NQR_line_MHz": 2.5}, "O7": {"Vzz_1e21_V_per_m2": 6.73, "asymmetry": 0.25, "isotope": "17O", "quadrupole_coupling_size_MHz": 4.16, "highest_NQR_line_MHz": 1.23}, "O8": {"Vzz_1e21_V_per_m2": 12.6, "asymmetry": 0.38, "isotope": "17O", "quadrupole_coupling_size_MHz": 7.78, "highest_NQR_line_MHz": 2.27}, "O9": {"Vzz_1e21_V_per_m2": 13.6, "asymmetry": 0.35, "isotope": "17O", "quadrupole_coupling_size_MHz": 8.43, "highest_NQR_line_MHz": 2.47}}}, "ground_state": {"method": "r²SCAN+rVV10", "program": "dft", "energy_above_hull_meV_per_atom": 96, "magnetic_order": "none"}, "notes_on_the_results": {"notes": ["By Löwdin's projections, Sb's p orbital along the axis of Vzz holds 0.57 electrons, and the two across it 0.55 each on average. These counts move charge from anions to cations, so they compare only between sites with like neighbours, and to about 0.03 electron. In our tests an imbalance of under 0.2 electron followed the gradient poorly.", "Where the asymmetry is near 1, Vzz's sign and axis say little.", "The remaining notes are on the crystal's structure and ground state.", "The crystal's relaxation moved far from the starting structure."]}, "run_times": {"this_property": ["r²SCAN+rVV10 single point with electric field gradients (42 atoms, 80 k-points): 25 s on 16 vCPUs (AMD EPYC).", "r²SCAN+rVV10 single point (42 atoms, 80 k-points): 36 s on 16 vCPUs (AMD EPYC).", "Together these used 16 vCPU-minutes."]}}